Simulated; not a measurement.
{"formula": "GeSi", "space_group": "F-43m", "property": "point defect", "of": {"defect": "As on Si's site"}, "method": {"name": "HSE06 supercell at one k-point, with the atoms held where r²SCAN left them after a search in PBEsol, and corrected for its size", "program": "VASP 6.6.1, with our DFT code for the band gap and the permittivities, and pydefect 0.10.1 for the correction", "known_error": "Twenty donors' levels were 0.13 eV from measured ones on average, but the eight deeper than 0.1 eV were 0.3 off and the worst 1.2."}, "notes": ["Charges from +1 to −1 were calculated, in a supercell of 54 atoms whose images lie 11.8 Å apart. There, at one mean-value k-point, away from Γ, VASP relaxed eleven defect structures with PBEsol, and then, with r²SCAN, the best at each charge that the defect held. A relaxation stops, often at its first step in the second functional, once it is predicted to gain under 4 meV more in the first or 8 meV in the second, and that gain is counted. One that runs out of steps may have up to 50 meV left. The size correction (after Kumagai and Oba) uses a static permittivity of 13.0.", "Only the nearest neighbours are listed, so longer bonds may be left out."], "caution": "Some of these results are doubtful; see the notes after them.", "values": {"host_band_gap_eV": 1.1, "stable_charges": [1, 0], "further_charges_may_be_stable": true, "transition_levels": [{"charges": "+1/0", "above_valence_band_eV": null, "below_conduction_band_eV": null}]}, "structure": {"cell": {"a": 5.545}, "sites": [["Ge", "4a", 0, 0, 0], ["Si", "4c", 0.25, 0.25, 0.25]], "relaxed_in": "r²SCAN", "starting_structure": "a calculated one from the Materials Project"}, "ground_state": {"method": "r²SCAN", "program": "our DFT code", "energy_above_hull_meV_per_atom": 13, "magnetic_order": "none"}, "notes_on_the_results": {"notes": ["VASP then ran HSE06 on two of the defect's structures and on the perfect cell, with the atoms held. Those are the states that were stable in r²SCAN or might become so, and the hybrid hasn't tested any other charge. The valence-band top is the perfect cell's highest level, moved by r²SCAN's step from its k-point to the true top, and the gap of 1.1 eV is HSE06's by our DFT code.", "As the Fermi level rises through the gap, the defect's charge goes from +1 to 0. (+1/0) isn't settled: at a charge of 0, the search for a trapped electron found only one that has at most a quarter of its orbital on any one atom, and whose depth this method can't give. It isn't known whether the defect can turn negative.", "Counting from the valence-band top, the study from r²SCAN's energies, in the same gap, has (+1/0) not settled.", "At a charge of +1, it has 4 Ge at 2.49 Å, where Si had 4 Ge at 2.40 Å.", "These further numbers aren't settled. By HSE06's own states, at +1 and 0, (+1/0) lies 0.11 eV inside the conduction band.", "Another form of this crystal is 5 meV per atom lower, so this one may be unstable to a distortion that this supercell can't hold.", "The remaining notes are on the crystal's structure and ground state.", "At its size, the gap in r²SCAN is typically 20 to 40% too narrow, by our tests, and can be under half the real one."]}, "run_times": {"this_property": ["Our DFT code, r²SCAN single point (2 atoms, 6×6×6 k-mesh): 2 s on 4 vCPUs (AMD EPYC 9R05).", "Our DFT code, HSE06 single point with band energies (2 atoms, 7×7×7 k-mesh, bands at 2 k-points): 6 s on 16 vCPUs (AMD EPYC).", "Our DFT code, r²SCAN single point with band energies (2 atoms, 432 k-points, bands at 4 k-points): 3 s on 4 vCPUs (Intel Xeon 6975P-C).", "Our DFT code, r²SCAN DFPT Γ-point phonons, permittivity and Born charges with their ground state (2 atoms, 7×7×7 k-mesh, 10×10×10 k-mesh for the density and further k-points of its own for the field's response): 12 s on 4 vCPUs (Intel Xeon 6975P-C).", "pydefect, finite-size charge corrections, 16 runs: 2 to 3 s each on 4 vCPUs, summing to 33 s.", "Its runs, timed or not, include those on the perfect crystal, and the semilocal search for the defect's structures."]}}